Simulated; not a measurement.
{"formula": "RbSm2Ag3Se5", "space_group": "Cmcm", "property": "phonon spectrum", "method": {"name": "harmonic phonons by finite displacements in r²SCAN+rVV10", "program": "Our DFT code for the forces and phonopy 4.13 for the interpolation, with our own scripts for the force constants and sums", "known_error": "In our tests of r²SCAN on insulators without moments, the highest optical frequency at Γ, without any longitudinal shift, was typically 1.3% from the measured one (91 crystals) and the entropy at 298 K 1.2% (62), with nine in ten within about 6 and 4%, but one soft polar mode was 30% too low."}, "notes": ["The force constants are from frozen waves at 6 distinct wavevectors, on a superlattice that is at least 8 Å across.", "The LO–TO splitting is from Born charges and ε∞ found by perturbation theory in our DFT code with r²SCAN.", "The optical frequencies at Γ are without the shift of the longitudinal modes.", "On a superlattice under 10 Å across the displacements may be off by 5% or more, since it has few of the long waves on which they rest.", "The sums over the modes are given whether or not the crystal survives to each temperature, and leave out anharmonicity and thermal expansion.", "The sums also lack the part of the 4f electrons that are held in the core.", "An instability between the calculated wavevectors could be missed, as could a weak one to a uniform strain.", "The Debye temperature is that of a Debye spectrum with the same mean frequency, and can lie far from the usual one, which rests on the sound waves.", "The dispersion's lines are in the reciprocal axes of the conventional cell, and run from Γ up to the wave that doubles the primitive cell. A point with * is interpolated, which is least sure for the lowest branches, and can make a real mode imaginary. At ζ = 0 the longitudinal modes have their shift for that direction. On a superlattice under 10 Å across, a low mode with * can be off by half or more, as one was in our test of HfVGe.", "Wavevectors q are in the reciprocal axes of the conventional cell. After ≡ comes the shortest equivalent one.", "Our tests of these vibrations against measurement had no crystal with a partly filled 4f shell in the core.", "The remaining notes are on the crystal's structure and ground state.", "Sm is calculated as trivalent, with its 4f electrons held in the core, so their moment and levels are left out. Its PAW file is pslibrary's, regenerated with an added f projector that was set by agreement with VASP.", "Sm's empty 4f level may really lie below the conduction band, and narrow the gap.", "r²SCAN+rVV10 puts Cu's and Ag's filled d levels too high, so such a compound's gap is typically 0.6 to 1.1 eV too narrow, and can close."], "values": {"has_imaginary_modes": false, "highest_frequency_cm-1": 199, "optical_frequencies_at_gamma_cm-1": [28, 30, 38, 40, 42, 51, 52, 52, 55, 58, 59, 60, 64, 64, 66, 67, 68, 68, 69, 70, 71, 76, 76, 78, 81, 82, 83, 84, 92, 95, 96, 107, 108, 120, 120, 121, 121, 133, 136, 140, 143, 143, 148, 151, 154, 155, 156, 156, 162, 163, 165, 166, 166, 167, 169, 170, 170, 173, 182, 183, 184, 187, 192], "highest_longitudinal_frequency_at_gamma_cm-1": 199, "frequencies_at_zone_boundary_cm-1": {"q = (0, 0, 1/2)": [17, 17, 18, 18, 31, 31, 45, 45, 47, 47, 54, 54, 58, 58, 64, 64, 64, 64, 66, 66, 66, 66, 70, 70, 76, 76, 80, 80, 83, 83, 92, 92, 94, 94, 108, 108, 120, 120, 121, 121, 134, 134, 143, 143, 150, 150, 152, 152, 159, 159, 161, 161, 165, 165, 167, 167, 168, 168, 172, 172, 182, 182, 183, 183, 194, 194], "q = (1, 0, 0) ≡ (0, 1, 0)": [20, 29, 32, 35, 38, 45, 46, 46, 48, 49, 50, 54, 57, 61, 62, 63, 63, 64, 69, 70, 72, 72, 72, 72, 73, 73, 77, 80, 83, 86, 88, 89, 95, 97, 109, 109, 120, 120, 121, 121, 130, 134, 140, 142, 144, 146, 150, 153, 154, 156, 156, 164, 165, 165, 167, 168, 168, 170, 171, 173, 182, 182, 184, 190, 191, 195], "q = (1, 0, 1/2) ≡ (0, 1, 1/2)": [24, 24, 33, 33, 43, 43, 48, 48, 50, 50, 51, 51, 60, 60, 63, 63, 63, 63, 69, 69, 70, 70, 73, 73, 75, 75, 78, 78, 82, 82, 92, 92, 96, 96, 110, 110, 120, 120, 121, 121, 130, 130, 141, 141, 148, 148, 150, 150, 155, 155, 163, 163, 164, 164, 167, 167, 168, 168, 172, 172, 181, 181, 187, 187, 193, 193], "q = (1/2, 1/2, 0)": [36, 44, 47, 48, 54, 56, 56, 57, 58, 58, 60, 60, 62, 65, 65, 66, 68, 70, 70, 71, 72, 72, 74, 74, 76, 84, 85, 87, 90, 90, 98, 102, 108, 109, 110, 111, 128, 131, 132, 132, 133, 134, 137, 138, 146, 147, 151, 152, 158, 159, 159, 161, 164, 164, 165, 165, 166, 169, 175, 178, 179, 180, 189, 192, 192, 195], "q = (1/2, 1/2, 1/2)": [39, 39, 48, 48, 57, 57, 58, 58, 58, 58, 59, 59, 62, 62, 65, 65, 67, 67, 70, 70, 72, 72, 74, 74, 81, 81, 85, 85, 91, 91, 101, 101, 108, 108, 110, 110, 130, 130, 132, 132, 135, 135, 135, 135, 148, 148, 151, 151, 157, 157, 161, 161, 165, 165, 166, 166, 167, 167, 177, 177, 180, 180, 190, 190, 194, 194]}, "dispersion_cm-1": {"(ζ, 0, 0)": {"ζ = 0": [0, 0, 0, 28, 30, 38, 40, 42, 51, 52, 52, 55, 58, 59, 60, 64, 64, 66, 67, 68, 68, 69, 69, 71, 76, 76, 78, 81, 82, 83, 84, 92, 95, 96, 107, 108, 120, 120, 121, 133, 136, 140, 143, 143, 143, 148, 151, 154, 155, 156, 156, 162, 163, 166, 166, 167, 169, 170, 171, 173, 181, 183, 184, 187, 192, 199], "ζ = 1/2*": [36, 44, 48, 48, 54, 54, 56, 57, 57, 58, 60, 60, 62, 65, 66, 66, 67, 69, 71, 71, 71, 74, 74, 74, 77, 83, 85, 87, 90, 91, 99, 102, 107, 109, 110, 111, 128, 130, 131, 131, 134, 135, 137, 138, 145, 148, 151, 152, 158, 159, 159, 160, 164, 164, 165, 166, 166, 169, 175, 178, 179, 180, 189, 192, 192, 195], "ζ = 1": [20, 29, 32, 35, 38, 45, 46, 46, 48, 49, 50, 54, 57, 61, 62, 63, 63, 64, 69, 70, 72, 72, 72, 72, 73, 73, 77, 80, 83, 86, 88, 89, 95, 97, 109, 109, 120, 120, 121, 121, 130, 134, 140, 142, 144, 146, 150, 153, 154, 156, 156, 164, 165, 165, 167, 168, 168, 170, 171, 173, 182, 182, 184, 190, 191, 195]}, "(0, ζ, 0)": {"ζ = 0": [0, 0, 0, 28, 30, 38, 40, 42, 51, 52, 52, 55, 58, 59, 60, 64, 64, 66, 67, 68, 68, 69, 69, 71, 76, 76, 78, 81, 83, 84, 84, 95, 96, 99, 107, 108, 120, 120, 121, 121, 133, 136, 140, 143, 143, 148, 151, 154, 155, 156, 158, 163, 165, 166, 166, 167, 169, 170, 171, 173, 181, 183, 184, 185, 192, 192], "ζ = 1/2*": [14, 20, 29, 31, 35, 38, 41, 49, 50, 51, 51, 52, 57, 58, 63, 63, 64, 65, 67, 68, 69, 70, 71, 72, 72, 77, 78, 80, 81, 89, 91, 93, 95, 97, 107, 108, 120, 120, 120, 121, 131, 136, 138, 143, 144, 148, 151, 154, 155, 156, 156, 164, 164, 165, 166, 167, 170, 171, 171, 173, 180, 184, 185, 187, 191, 194], "ζ = 1": [20, 29, 32, 35, 38, 45, 46, 46, 48, 49, 50, 54, 57, 61, 62, 63, 63, 64, 69, 70, 72, 72, 72, 72, 73, 73, 77, 80, 83, 86, 88, 89, 95, 97, 109, 109, 120, 120, 121, 121, 130, 134, 140, 142, 144, 146, 150, 153, 154, 156, 156, 164, 165, 165, 167, 168, 168, 170, 171, 173, 182, 182, 184, 190, 191, 195]}, "(0, 0, ζ)": {"ζ = 0": [0, 0, 0, 28, 30, 38, 40, 42, 51, 52, 52, 55, 58, 59, 60, 64, 64, 66, 67, 68, 68, 69, 70, 71, 76, 76, 78, 81, 82, 84, 84, 92, 95, 96, 107, 108, 120, 120, 121, 121, 133, 139, 143, 143, 148, 150, 151, 155, 156, 156, 162, 163, 165, 165, 166, 166, 169, 170, 171, 173, 181, 182, 183, 187, 192, 196], "ζ = 1/4*": [9, 9, 17, 24, 25, 40, 41, 42, 49, 51, 53, 54, 57, 60, 61, 64, 64, 65, 66, 67, 68, 69, 70, 71, 76, 76, 78, 80, 82, 84, 88, 93, 94, 96, 108, 108, 120, 120, 121, 121, 133, 137, 143, 143, 149, 150, 151, 153, 158, 158, 162, 162, 165, 166, 166, 167, 168, 169, 171, 173, 182, 182, 182, 185, 193, 196], "ζ = 1/2": [17, 17, 18, 18, 31, 31, 45, 45, 47, 47, 54, 54, 58, 58, 64, 64, 64, 64, 66, 66, 66, 66, 70, 70, 76, 76, 80, 80, 83, 83, 92, 92, 94, 94, 108, 108, 120, 120, 121, 121, 134, 134, 143, 143, 150, 150, 152, 152, 159, 159, 161, 161, 165, 165, 167, 167, 168, 168, 172, 172, 182, 182, 183, 183, 194, 194]}}, "density_of_states": {"bin_width_cm-1": 10, "percent_of_modes": [0, 0, 1, 3, 5, 10, 11, 10, 5, 5, 4, 0, 5, 5, 6, 7, 9, 6, 5, 3]}, "mean_frequency_cm-1": 110, "mean_frequency_by_element_cm-1": {"Rb": 69, "Ag": 82, "Sm": 101, "Se": 138}, "debye_temperature_of_the_mean_frequency_K": 210, "widest_gap_cm-1": 8, "branch_groups": [{"branches": 36, "range_cm-1": [0, 112], "kinetic_energy_percent": {"Ag": 43, "Sm": 22, "Se": 19, "Rb": 16}}, {"branches": 30, "range_cm-1": [120, 199], "kinetic_energy_percent": {"Se": 77, "Sm": 14}}], "zero_point_energy_meV_per_atom": 20.4, "vibrational_free_energy_meV_per_atom": {"50 K": 19, "100 K": 12, "200 K": -17, "298 K": -57, "600 K": -224, "1000 K": -507}, "vibrational_entropy_J_per_K_mol_atoms": {"50 K": 7.8, "100 K": 19.2, "200 K": 34.5, "298 K": 44.0, "600 K": 61.2, "1000 K": 73.9}, "isochoric_heat_capacity_J_per_K_mol_atoms": {"50 K": 12.4, "100 K": 20.0, "200 K": 23.5, "298 K": 24.3, "600 K": 24.8, "1000 K": 24.9}, "isochoric_specific_heat_at_298_K_J_per_g_K": 0.242, "mean_on_site_force_constant_N_per_m": {"Rb": 25, "Ag": 52, "Sm": 105, "Se": 98}, "rms_displacement_along_one_axis_at_298_K_Å": {"Rb": 0.146, "Ag": 0.135, "Sm": 0.098, "Se": 0.102}, "rms_displacement_along_one_axis_at_0_K_Å": {"Rb": 0.055, "Ag": 0.048, "Sm": 0.037, "Se": 0.043}, "rms_displacement_by_axis_at_298_K_Å": {"Rb": {"a": 0.145, "b": 0.139, "c": 0.154}, "Ag": {"a": 0.13, "b": 0.131, "c": 0.142}, "Sm": {"a": 0.094, "b": 0.107, "c": 0.092}, "Se": {"a": 0.103, "b": 0.103, "c": 0.101}}}, "structure": {"cell": {"a": 4.321, "b": 15.173, "c": 17.437}, "sites": [["Rb", "4c", 0, 0.0619, 0.25], ["Ag", "4c", 0, 0.3377, 0.25], ["Ag", "8f", 0, 0.4149, 0.5351], ["Sm", "8f", 0, 0.1911, 0.5957], ["Se", "4c", 0, 0.7395, 0.25], ["Se", "8f", 0, 0.1774, 0.0715], ["Se", "8f", 0, 0.4369, 0.1214]], "relaxed_in": "r²SCAN+rVV10", "starting_structure": "a measured one from the Crystallography Open Database"}, "ground_state": {"method": "r²SCAN+rVV10", "program": "our DFT code", "energy_above_hull_meV_per_atom": 0, "magnetic_order_without_4f_moments": "none"}, "notes_on_the_results": {"notes": ["The zone's boundary is listed only where a wave doubles the cell. The softest mode there has 36% of its kinetic energy on Se, 30% on Ag and 27% on Sm, and moves the atoms mostly along b."]}, "run_times": {"this_property": ["Our DFT code, r²SCAN+rVV10 single point, 91 runs: from 34 s (22 atoms, 56 k-points) to 3.3 min (44 atoms, 28 k-points) on 16 vCPUs, summing to 2.2 h.", "Our DFT code, r²SCAN DFPT permittivity and Born charges with their ground state (22 atoms, 40 k-points, 640-point k-mesh for the field's response in a reduced basis): 12 min on 32 vCPUs (AMD EPYC).", "phonopy, phonon spectrum and thermal properties from given force constants (22 atoms): 3 s on 4 vCPUs (AMD EPYC).", "phonopy, phonon density of states from given force constants (22 atoms): 2 s on 4 vCPUs (Intel Xeon).", "phonopy, phonon dispersion from given force constants (22 atoms): 2 s on 4 vCPUs (Intel Xeon).", "Together these used 41 vCPU-hours."]}}